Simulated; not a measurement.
{"series": "Ions by the loss of X from Si(NHMe)X, in the gas", "what_changes": "the ligand X", "about": "These values are gathered from the members' own records, and the series may have further members that aren't given here. A pair of members is compared in the methods that have both. The methods disagree on it if two put it in opposite orders, each by more than any stated margin, and it's otherwise too close to tell if one is within that margin. Signs are counted likewise. A percentage is null where the mean size is within the margin. Agreement between methods doesn't show that they're right.", "quantities": [{"quantity": "the threshold at 0 K of dissociative attachment, with the electron on what is lost, in eV", "methods_and_checks": ["A threshold is the least energy that an electron has to bring for the parts at rest, with no barrier or resonance calculated, and a negative one means that the step gives out energy. Single points in PySCF, in a triple-zeta basis with diffuse functions (quadruple zeta for CCSD(T)), on ωB97X-D3(BJ) structures, with a shared spin–orbit shift and, unless the value is vertical, zero-point energy. A member may never have been made. Each ion has the lowest form that any start reached. Other isomers weren't searched for, and may lie lower. Thresholds of attachment aren't checked against measurements."], "members": [{"member": "e⁻ + SiH(NHMe) → Si(NHMe) + H⁻ (X = H)", "ωB97M-V": 2.5, "PBE0-D3(BJ)": 2.47, "r²SCAN-D4": 2.39, "B2GP-PLYP-D3(BJ)": 2.62, "CCSD(T)": 2.5}, {"member": "e⁻ + SiMe(NHMe) → Si(NHMe) + CH3⁻ (X = Me)", "ωB97M-V": 3.13, "PBE0-D3(BJ)": 3.09, "r²SCAN-D4": 2.99, "B2GP-PLYP-D3(BJ)": 3.08, "CCSD(T)": 3.04}, {"member": "e⁻ + SiF(NHMe) → Si(NHMe) + F⁻ (X = F)", "ωB97M-V": 3.05, "PBE0-D3(BJ)": 2.88, "r²SCAN-D4": 2.91, "B2GP-PLYP-D3(BJ)": 2.91, "CCSD(T)": 2.97}, {"member": "e⁻ + SiCl(NHMe) → Si(NHMe) + Cl⁻ (X = Cl)", "ωB97M-V": 1.03, "PBE0-D3(BJ)": 0.94, "r²SCAN-D4": 0.9, "B2GP-PLYP-D3(BJ)": 0.95, "CCSD(T)": 0.95}], "agreement": {"margin": 0.05, "all methods": {"on_each_member's_sign": {"agree": 4, "disagree": 0}, "on_each_pair's_order": {"agree": 6, "disagree": 0}}, "PBE0-D3(BJ) against ωB97M-V": {"on_each_member's_sign": {"agree": 4, "disagree": 0}, "on_each_pair's_order": {"agree": 6, "disagree": 0}, "mean_difference": -0.0825, "mean_absolute_difference_as_percent_of_the_mean_size": 3.4, "mean_absolute_difference_in_changes_between_members_as_percent_of_their_mean_size": 6.9}, "r²SCAN-D4 against ωB97M-V": {"on_each_member's_sign": {"agree": 4, "disagree": 0}, "on_each_pair's_order": {"agree": 6, "disagree": 0}, "mean_difference": -0.13, "mean_absolute_difference_as_percent_of_the_mean_size": 5.4, "mean_absolute_difference_in_changes_between_members_as_percent_of_their_mean_size": 1.5}, "B2GP-PLYP-D3(BJ) against ωB97M-V": {"on_each_member's_sign": {"agree": 4, "disagree": 0}, "on_each_pair's_order": {"agree": 6, "disagree": 0}, "mean_difference": -0.0375, "mean_absolute_difference_as_percent_of_the_mean_size": 4.0, "mean_absolute_difference_in_changes_between_members_as_percent_of_their_mean_size": 11.8}, "CCSD(T) against ωB97M-V": {"on_each_member's_sign": {"agree": 4, "disagree": 0}, "on_each_pair's_order": {"agree": 6, "disagree": 0}, "mean_difference": -0.0625, "mean_absolute_difference_as_percent_of_the_mean_size": 2.6, "mean_absolute_difference_in_changes_between_members_as_percent_of_their_mean_size": 3.9}}}, {"quantity": "the threshold at 0 K of dissociative ionisation, in eV", "methods_and_checks": ["A threshold is the least energy that an electron has to bring for the parts at rest, with no barrier or resonance calculated, and a negative one means that the step gives out energy. Single points in PySCF, in a triple-zeta basis with diffuse functions (quadruple zeta for CCSD(T)), on ωB97X-D3(BJ) structures, with a shared spin–orbit shift and, unless the value is vertical, zero-point energy. A member may never have been made. Each ion has the lowest form that any start reached. Other isomers weren't searched for, and may lie lower. The check that follows covers only the members that are marked as within it. On 16 measured thresholds of dissociative ionisation (of halomethanes, three hydrides and three carbonyls), ωB97M-V is off by a mean of 0.25 eV (2.1%), which passes the limit of 3% that was set beforehand, as do its trends."], "members": [{"member": "e⁻ + SiH(NHMe) → Si(NHMe)⁺ + H + 2 e⁻ (X = H)", "ωB97M-V": 9.7, "PBE0-D3(BJ)": 9.82, "r²SCAN-D4": 9.89, "B2GP-PLYP-D3(BJ)": 9.71, "CCSD(T)": 9.84}, {"member": "e⁻ + SiMe(NHMe) → Si(NHMe)⁺ + CH3 + 2 e⁻ (X = Me)", "ωB97M-V": 9.63, "PBE0-D3(BJ)": 9.78, "r²SCAN-D4": 9.68, "B2GP-PLYP-D3(BJ)": 9.61, "CCSD(T)": 9.72}, {"member": "e⁻ + SiF(NHMe) → Si(NHMe)⁺ + F + 2 e⁻ (X = F)", "ωB97M-V": 12.83, "PBE0-D3(BJ)": 12.86, "r²SCAN-D4": 13.02, "B2GP-PLYP-D3(BJ)": 12.84, "CCSD(T)": 12.94}, {"member": "e⁻ + SiCl(NHMe) → Si(NHMe)⁺ + Cl + 2 e⁻ (X = Cl)", "ωB97M-V": 11.06, "PBE0-D3(BJ)": 11.22, "r²SCAN-D4": 11.29, "B2GP-PLYP-D3(BJ)": 11.04, "CCSD(T)": 11.1}], "agreement": {"margin": 0.05, "all methods": {"on_each_member's_sign": {"agree": 4, "disagree": 0}, "on_each_pair's_order": {"agree": 5, "disagree": 0, "too_close_to_tell": 1}}, "PBE0-D3(BJ) against ωB97M-V": {"on_each_member's_sign": {"agree": 4, "disagree": 0}, "on_each_pair's_order": {"agree": 5, "disagree": 0, "too_close_to_tell": 1}, "mean_difference": 0.115, "mean_absolute_difference_as_percent_of_the_mean_size": 1.1, "mean_absolute_difference_in_changes_between_members_as_percent_of_their_mean_size": 3.8}, "r²SCAN-D4 against ωB97M-V": {"on_each_member's_sign": {"agree": 4, "disagree": 0}, "on_each_pair's_order": {"agree": 6, "disagree": 0}, "mean_difference": 0.165, "mean_absolute_difference_as_percent_of_the_mean_size": 1.5, "mean_absolute_difference_in_changes_between_members_as_percent_of_their_mean_size": 4.9}, "B2GP-PLYP-D3(BJ) against ωB97M-V": {"on_each_member's_sign": {"agree": 4, "disagree": 0}, "on_each_pair's_order": {"agree": 6, "disagree": 0}, "mean_difference": -0.005, "mean_absolute_difference_as_percent_of_the_mean_size": 0.1, "mean_absolute_difference_in_changes_between_members_as_percent_of_their_mean_size": 1.1}, "CCSD(T) against ωB97M-V": {"on_each_member's_sign": {"agree": 4, "disagree": 0}, "on_each_pair's_order": {"agree": 6, "disagree": 0}, "mean_difference": 0.095, "mean_absolute_difference_as_percent_of_the_mean_size": 0.9, "mean_absolute_difference_in_changes_between_members_as_percent_of_their_mean_size": 2.9}}}, {"quantity": "the threshold at 0 K of dissociative attachment, with the electron on what remains, in eV", "methods_and_checks": ["A threshold is the least energy that an electron has to bring for the parts at rest, with no barrier or resonance calculated, and a negative one means that the step gives out energy. Single points in PySCF, in a triple-zeta basis with diffuse functions (quadruple zeta for CCSD(T)), on ωB97X-D3(BJ) structures, with a shared spin–orbit shift and, unless the value is vertical, zero-point energy. A member may never have been made. Each ion has the lowest form that any start reached. Other isomers weren't searched for, and may lie lower. Thresholds of attachment aren't checked against measurements."], "members": [{"member": "e⁻ + SiH(NHMe) → Si(NHMe)⁻ + H (X = H)", "note": "The methods disagree on the spin of Si(NHMe)⁻: the singlet is lower in ωB97M-V, by up to 0.05 eV. The relaxed Si(NHMe)⁻ is taken as the triplet in every method.", "ωB97M-V": 3.3, "PBE0-D3(BJ)": 2.92, "r²SCAN-D4": 2.87, "B2GP-PLYP-D3(BJ)": 3.15, "CCSD(T)": 3.16}, {"member": "e⁻ + SiMe(NHMe) → Si(NHMe)⁻ + CH3 (X = Me)", "note": "The methods disagree on the spin of Si(NHMe)⁻: the singlet is lower in ωB97M-V, by up to 0.05 eV. The relaxed Si(NHMe)⁻ is taken as the triplet in every method.", "ωB97M-V": 3.23, "PBE0-D3(BJ)": 2.88, "r²SCAN-D4": 2.66, "B2GP-PLYP-D3(BJ)": 3.05, "CCSD(T)": 3.04}, {"member": "e⁻ + SiF(NHMe) → Si(NHMe)⁻ + F (X = F)", "note": "The methods disagree on the spin of Si(NHMe)⁻: the singlet is lower in ωB97M-V, by up to 0.05 eV. The relaxed Si(NHMe)⁻ is taken as the triplet in every method.", "ωB97M-V": 6.42, "PBE0-D3(BJ)": 5.96, "r²SCAN-D4": 6.0, "B2GP-PLYP-D3(BJ)": 6.28, "CCSD(T)": 6.26}, {"member": "e⁻ + SiCl(NHMe) → Si(NHMe)⁻ + Cl (X = Cl)", "note": "The methods disagree on the spin of Si(NHMe)⁻: the singlet is lower in ωB97M-V, by up to 0.05 eV. The relaxed Si(NHMe)⁻ is taken as the triplet in every method.", "ωB97M-V": 4.66, "PBE0-D3(BJ)": 4.32, "r²SCAN-D4": 4.27, "B2GP-PLYP-D3(BJ)": 4.48, "CCSD(T)": 4.42}], "agreement": {"margin": 0.05, "all methods": {"on_each_member's_sign": {"agree": 4, "disagree": 0}, "on_each_pair's_order": {"agree": 5, "disagree": 0, "too_close_to_tell": 1}}, "PBE0-D3(BJ) against ωB97M-V": {"on_each_member's_sign": {"agree": 4, "disagree": 0}, "on_each_pair's_order": {"agree": 5, "disagree": 0, "too_close_to_tell": 1}, "mean_difference": -0.382, "mean_absolute_difference_as_percent_of_the_mean_size": 8.7, "mean_absolute_difference_in_changes_between_members_as_percent_of_their_mean_size": 3.6}, "r²SCAN-D4 against ωB97M-V": {"on_each_member's_sign": {"agree": 4, "disagree": 0}, "on_each_pair's_order": {"agree": 6, "disagree": 0}, "mean_difference": -0.453, "mean_absolute_difference_as_percent_of_the_mean_size": 10.3, "mean_absolute_difference_in_changes_between_members_as_percent_of_their_mean_size": 5.0}, "B2GP-PLYP-D3(BJ) against ωB97M-V": {"on_each_member's_sign": {"agree": 4, "disagree": 0}, "on_each_pair's_order": {"agree": 6, "disagree": 0}, "mean_difference": -0.162, "mean_absolute_difference_as_percent_of_the_mean_size": 3.7, "mean_absolute_difference_in_changes_between_members_as_percent_of_their_mean_size": 1.4}, "CCSD(T) against ωB97M-V": {"on_each_member's_sign": {"agree": 4, "disagree": 0}, "on_each_pair's_order": {"agree": 6, "disagree": 0}, "mean_difference": -0.182, "mean_absolute_difference_as_percent_of_the_mean_size": 4.1, "mean_absolute_difference_in_changes_between_members_as_percent_of_their_mean_size": 3.0}}}]}